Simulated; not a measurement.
{"formula": "Ni2Si", "space_group": "Pnma", "property": "the elastic constants, and the bulk, shear and Young's moduli, in a hybrid", "method": {"name": "small strains in a hybrid, starting from the crystal as relaxed in PBE0", "program": "dft", "run_in": "PBE0", "as_run": ["The DFT code strained the relaxed crystal in PBE0. Its stresses are corrected for a coarse k-mesh by runs of r²SCAN. r²SCAN has next to no gap there, so that correction is rough. With unscreened exchange a metal's shear constants may be further off."], "by_quantity": ["bulk modulus: PBE0, Hill's mean"], "in_general": "The crystal is strained slightly along each independent direction, in the hybrid that relaxed it and its own magnetic order. Each cell's atoms are relaxed on a coarse k-mesh, and r²SCAN's change of stress on a fine one corrects for that, except in a magnetic or correlated insulator, or where a strain nearly closes r²SCAN's gap. The moduli are Hill's means at 0 K. The DFT code relaxes the crystal and each strained cell's atoms, and gives the stresses. Our own scripts combine them and fit the constants."}, "caution": "Some of these results are doubtful; see the notes after them.", "values": {"bulk_modulus_in_GPa": 207, "shear_modulus_in_GPa": 81, "Young's_modulus_in_GPa": 214}, "structure": {"cell": {"a": 5.1, "b": 3.634, "c": 6.919}, "sites": [["Ni", "4c", 0.0393, 0.25, 0.1952], ["Ni", "4c", 0.1624, 0.25, 0.5617], ["Si", "4c", 0.2232, 0.25, 0.8832]], "relaxed_in": "PBE0", "starting_structure": "a measured one from the Crystallography Open Database"}, "notes_on_the_results": {"notes": ["The DFT code strained the relaxed crystal in PBE0. Its stresses are corrected for a coarse k-mesh by runs of r²SCAN. r²SCAN has next to no gap there, so that correction is rough. With unscreened exchange a metal's shear constants may be further off.", "Elastic constants in GPa (atoms relaxed under strains of about 2%, x along a and y in the plane of a and b): C₁₁ = 208, C₁₂ = 180, C₁₃ = 156, C₂₂ = 365, C₂₃ = 167, C₃₃ = 379, C₄₄ = 84.6, C₅₅ = 82.6, C₆₆ = 115.", "A polycrystal, by Hill's mean: bulk modulus 207 GPa, shear modulus 80.6 GPa, Young's modulus 214 GPa, Poisson's ratio 0.33.", "With 108 k-points on the coarse mesh in place of 90, the bulk and shear moduli are 208 and 82.4 GPa, and single strains' stiffnesses move by up to 20%.", "Held at the hybrid's lattice and not its own, and with its atoms relaxed, r²SCAN gives a bulk modulus of 197 GPa and a shear modulus of 65.0 GPa."], "on_the_method": {"caveats": ["With 108 k-points on the coarse mesh in place of 90, the bulk and shear moduli are 208 and 82.4 GPa, and single strains' stiffnesses move by up to 20%."]}}, "run_times": {"this_calculation": ["r²SCAN relaxation in a fixed cell for the elastic constants, 7 runs (12 atoms, 1,584 k-points, 5 steps): 1.8 to 4.3 min each on 16 vCPUs, summing to 22 min.", "PBE0 relaxation in a fixed cell for the elastic constants, 6 runs (12 atoms, 90 k-points): from 3.6 min to 5.6 min (both of those: 6 steps) on 16 vCPUs, summing to 30 min.", "r²SCAN single point for the elastic constants, 12 runs (12 atoms): from 7 s (90 k-points) to 11 s (108 k-points) on 4 vCPUs (AMD EPYC), summing to 1.8 min.", "r²SCAN single point for the elastic constants, 6 runs (12 atoms, 1,584 k-points): 26 to 53 s each on 16 vCPUs, summing to 4.2 min.", "PBE0 single point for the elastic constants, 6 runs (12 atoms, 108 k-points): 62 to 93 s each on 16 vCPUs (AMD EPYC), summing to 7.3 min.", "Together these used 17 vCPU-hours."]}}